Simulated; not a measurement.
{"formula": "C7H6ClNS", "space_group": "P-1", "property": "Bader charges", "method": {"name": "r²SCAN+rVV10, with Bader's analysis of the density", "program": "our DFT code", "known_error": "In our tests on over 100 crystals, our DFT code's and VASP's mean charges of an element differed by 0.01 e in the median, and by about 0.3 e at most, in perchlorates, where our DFT code's match a calculation with all the electrons."}, "notes": ["Sites are numbered by element in the order of the structure's list, and are given only where an element's atoms differ by 0.05 e or more.", "A Bader charge is not an oxidation state: in a salt it's usually smaller, and in an alloy it also counts how the atoms share the space.", "Our own script averages the atoms' charges, and gives any maximum of the density on a bond between two like atoms of a non-metal or metalloid to those atoms.", "The remaining notes are on the crystal's structure and ground state.", "In a crystal of molecules, the gap in r²SCAN+rVV10 was typically 35 to 45% narrower than by G₀W₀ in our tests."], "structure": {"cell": {"a": 3.852, "b": 5.585, "c": 16.476, "alpha": 91.02, "beta": 95.71, "gamma": 90.65}, "sites": [["C", "2i", -0.0032, 0.2546, 0.2332], ["C", "2i", 0.0584, 0.7879, 0.6864], ["C", "2i", 0.0623, 0.3725, 0.3756], ["C", "2i", 0.176, 0.4618, 0.2133], ["C", "2i", 0.2359, 0.5784, 0.3551], ["C", "2i", 0.2595, 0.5052, 0.1288], ["C", "2i", 0.2919, 0.6261, 0.2753], ["H", "2i", 0.0219, 0.3385, 0.4385], ["H", "2i", 0.1064, 0.8753, 0.8129], ["H", "2i", 0.1429, 0.1581, 0.0935], ["H", "2i", 0.1978, 0.9477, 0.6711], ["H", "2i", 0.2789, 0.3379, 0.0184], ["H", "2i", 0.4315, 0.7855, 0.2599], ["N", "2i", 0.2008, 0.3255, 0.0756], ["S", "2i", 0.4304, 0.7662, 0.1006], ["Cl", "2i", 0.3993, 0.7774, 0.4325]], "relaxed_in": "r²SCAN+rVV10", "starting_structure": "a measured one from the Crystallography Open Database"}, "values": {"mean_charges_e": {"C": 0.05, "H": 0.21, "N": -1.29, "S": -0.07, "Cl": -0.26}, "charges_of_unlike_sites_e": {"C1": -0.04, "C2": -0.01, "C3": 0.01, "C4": 0.01, "C5": 0.03, "C6": 0.32, "C7": 0.02, "H1": 0.09, "H2": 0.07, "H3": 0.45, "H4": 0.07, "H5": 0.48, "H6": 0.1}, "mean_basin_volumes_Å3": {"C": 10.0, "H": 5.1, "N": 16.0, "S": 30.4, "Cl": 29.4}}, "ground_state": {"method": "r²SCAN+rVV10", "program": "our DFT code", "energy_above_hull_meV_per_atom": 245, "magnetic_order": "none"}, "notes_on_the_results": {"notes": ["The remaining notes are on the crystal's structure and ground state.", "Its volume ends 7% smaller than in the measured structure from which it began. The calculation leaves out thermal and zero-point expansion."]}, "run_times": {"this_property": ["Our DFT code, r²SCAN+rVV10 single point with Bader charges (32 atoms, 120 k-points): 10 s on 16 vCPUs (AMD EPYC)."]}}